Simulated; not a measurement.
{"formula": "LiMn2SnO6", "space_group": "P1", "property": "relaxed structure and formation energy", "method": {"name": "r²SCAN+U (U = 1.7 eV on Mn)", "program": "dft", "known_error": "On oxides and halides with a U in our tests, it missed measured formation enthalpies by 0.03 eV per atom and volumes by 1% on average. Its competing phases and elements may have used any of our builds. Put on one zero, their energies agreed within 0.13 meV per atom in nine of ten, but about one magnetic run in fifty ended in another state."}, "notes": ["A learned potential took the relaxation's first steps, and DFT finished it. No distortion of lower symmetry was looked for, except any that an order of spins or orbitals brings, so the crystal may be unstable against one.", "The values with spin–orbit coupling rest on a further run, with no atom moved and the spins started along c. All the others leave it out.", "The hull is built from a list of measured and predicted phases of these elements, in the same method. Most of those were relaxed by a learned potential and then loosely by DFT, which in a few left the potential's cell as it was.", "The energies of the metals with a U, and of O₂, F₂ and Cl₂, each have a shift that is fitted to measured formation enthalpies.", "A label such as Mn1 counts that element's sites, in the structure's order.", "The formation energy is relative to bcc Li, Mn's fitted energy, grey Sn and O₂'s fitted energy.", "Our list of phases has no other structure of this formula, so none was compared.", "In our tests on oxides, the gap in r²SCAN with a U missed measured ones by 0.5 eV on average, and was about as often too wide as too narrow.", "r²SCAN+U can choose the wrong magnetic order, or give one to a crystal that really has none."], "caution": "Some of these results are doubtful; see the notes after them.", "values": {"formation_energy_eV_per_atom": -1.937, "energy_above_hull_meV_per_atom": 106, "band_gap_eV": 0.07, "gap_is_direct": false, "least_direct_gap_eV": 0.42, "density_g_per_cm3": 5.35, "volume_Å3_per_atom": 10.29, "magnetic_order": "ferromagnetic", "kind_of_order_is_decided_in_this_method": true, "net_moment_μB_per_formula_unit": 7.0, "formation_energy_with_spin_orbit_eV_per_atom": -1.934, "band_gap_with_spin_orbit_eV": 0.07, "dimensions_of_bonding": 3, "is_polar": true, "nearest_neighbours_Å": {"Mn–O": 1.85, "Sn–O": 2.0, "Li–O": 2.02}, "neighbours": {"Li": "6 O at 2.02 to 2.42 Å [LiO₆ octahedron, uneven bonds, angles 71 to 110°]", "Mn1": "6 O at 1.85 to 1.98 Å [MnO₆ octahedron, angles 82 to 98°]", "Mn2": "6 O at 1.91 to 2.32 Å [MnO₆ octahedron, uneven bonds, angles 78 to 99°]", "Sn": "6 O at 2.00 to 2.15 Å [SnO₆ octahedron, angles 75 to 107°]", "O1, O4, O5 and O6": "2 Mn at 1.90 to 2.09 Å, 1 Sn at 2.00 to 2.15 Å and 1 Li at 2.06 to 2.23 Å", "O2": "2 Mn at 1.85 and 2.32 Å, 1 Li at 2.02 Å and 1 Sn at 2.08 Å", "O3": "2 Mn at 1.91 and 1.98 Å, 1 Sn at 2.03 Å and 1 Li at 2.42 Å"}, "shortest_distances_of_other_pairs_Å": {"Mn–Sn": 2.83, "Li–Mn": 2.91, "Li–Sn": 3.57, "Mn–Mn": 3.63}, "lowest_mixture_of_other_formulas": [{"formula": "Li5Mn7O16", "space_group": "Pnnm", "share_of_atoms": 0.56, "formation_energy_eV_per_atom": -2.078, "structure_is_from": "the Materials Project"}, {"formula": "SnO2", "space_group": "P4_2/mnm", "share_of_atoms": 0.3, "formation_energy_eV_per_atom": -1.968, "structure_is_from": "the Materials Project"}, {"formula": "Mn3O4", "space_group": "I4_1/amd", "share_of_atoms": 0.14, "formation_energy_eV_per_atom": -2.061}], "energy_above_that_mixture_meV_per_atom": 106}, "structure": {"cell": {"a": 5.007, "b": 5.11, "c": 5.308, "alpha": 63.53, "beta": 89.67, "gamma": 61.4}, "sites": [["Li", "1a", 0, 0, 0], ["Mn", "1a", 0.214, 0.5643, 0.6328], ["Mn", "1a", 0.7266, 0.5464, 0.1449], ["Sn", "1a", 0.5128, 0.9713, 0.5292], ["O", "1a", 0.1144, 0.0374, 0.3626], ["O", "1a", 0.3202, 0.11, 0.8312], ["O", "1a", 0.4495, 0.446, 0.3611], ["O", "1a", 0.5753, 0.4864, 0.844], ["O", "1a", 0.8365, 0.7229, 0.3559], ["O", "1a", 0.9357, 0.722, 0.8474]], "relaxed_in": "r²SCAN+U (U = 1.7 eV on Mn)", "before_relaxation": {"source": "a calculated one from the Alexandria database", "space_group": "P1", "cell": {"a": 5.104, "b": 5.185, "c": 5.416, "alpha": 63.28, "beta": 89.77, "gamma": 61.15}, "sites": [["Li", "1a", 0, 0, 0], ["Mn", "1a", 0.2121, 0.5681, 0.6312], ["Mn", "1a", 0.7206, 0.5546, 0.141], ["Sn", "1a", 0.5098, 0.9752, 0.5261], ["O", "1a", 0.1106, 0.0451, 0.359], ["O", "1a", 0.3236, 0.105, 0.8321], ["O", "1a", 0.4423, 0.4532, 0.3555], ["O", "1a", 0.5769, 0.4879, 0.8416], ["O", "1a", 0.8326, 0.7301, 0.3524], ["O", "1a", 0.9318, 0.7276, 0.8444]]}}, "notes_on_the_results": {"notes": ["Through its 6 O, Li shares a face with 1 Mn, edges with 3 Mn, and corners with 3 Mn and 6 Sn. Through its 6 O, Mn1 shares a face with 1 Li, edges with 3 Sn, and corners with 3 Li and 6 Mn (Mn–O–Mn 136 to 144°). Through its 6 O, Mn2 shares a face with 1 Sn, edges with 3 Li, and corners with 6 Mn (Mn–O–Mn 136 to 144°) and 3 Sn. Through its 6 O, Sn shares a face with 1 Mn, edges with 3 Mn, and corners with 6 Li and 3 Mn.", "The gap depends on the magnetic order: on the k-points of the final runs in r²SCAN+U, an order with opposed spins at +9.9 meV per Mn has a gap of about 0.6 eV, where the given order has none.", "Occupations of the d shells' natural orbitals, out of 1 for each spin, with U = 1.7 eV on Mn: Mn1, majority 0.99 × 3, 0.55, 0.52 and minority 0.30, 0.28, 0.12, 0.11, 0.10; Mn2, majority 0.99 × 3, 0.95, 0.48 and minority 0.23, 0.15, 0.08, 0.06 × 2.", "The electrons with a U may settle in several states, and this is the lowest that a search found in this cell.", "The band gap is indirect, from the zone-boundary point k = (0, 0.5, 0.5) to the zone-boundary point k = (0, 0.5, 0). Both edges of the gap belong to the majority spin. The least direct gap within one spin lies at a point near k = (0.04, 0.37, 0.15). Here k is in the reciprocal axes of the conventional cell."]}, "run_times": {"relaxation_and_ground_state": ["The learned potential PET-OMat, first guess at the structure, which DFT may not use (10 atoms): 9 s on 4 vCPUs (AMD EPYC).", "r²SCAN+U single point, 12 runs (10 atoms, spin-polarised): from 7 s (48 k-points, light settings) to 79 s (100 k-points) on 4 vCPUs, summing to 4.7 min.", "r²SCAN+U single point, 27 runs (spin-polarised): from 7 s (10 atoms, 216 k-points, light settings) to 92 s (20 atoms, 500 k-points) on 16 vCPUs, summing to 11 min.", "r²SCAN+U search for the lowest filling of the orbitals, 2 runs (10 atoms, 3×3×3 k-mesh, spin-polarised, light settings): 10 to 32 s each on 4 vCPUs.", "r²SCAN+U relaxation, 3 runs (spin-polarised, 9 steps): from 28 s (10 atoms, 392 k-points) to 2.1 min (20 atoms, 90 k-points) on 16 vCPUs, summing to 3.8 min.", "r²SCAN+U single point with band energies, 5 runs (10 atoms, spin-polarised): from 24 s (294 k-points, bands at 23 k-points) to 91 s (10×10×10 k-mesh, bands at 45 k-points) on 16 vCPUs, summing to 5.0 min.", "r²SCAN+U+SOC single point with band energies (10 atoms, 294 k-points, bands at 23 k-points): 85 s on 16 vCPUs (Intel Xeon).", "Together these used 6.0 vCPU-hours."]}}